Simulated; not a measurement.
{"formula": "HfPd6Zn", "space_group": "P4/mmm", "property": "electric field gradients and quadrupole couplings", "method": {"name": "r²SCAN", "program": "our DFT code", "known_error": "In our tests on 74 crystals, 83 quadrupole couplings of various elements lay typically 10% from the measured ones, and within 25% four times in five, though small ones can be far off."}, "notes": ["The gradients are for atoms at rest. Vzz is the tensor's principal value of largest size. A coupling is the size of eQVzz/h, for the isotope's tabulated quadrupole moment Q (Stone, IAEA, INDC(NDS)-0833, 2021). A site's number counts its element's sites in the structure's order.", "Spin–orbit coupling is left out, which can move the gradients at and beside Hf. In our tests it moved some heavy elements' by next to nothing, and Bi's in Bi₂Se₃ by over half."], "caution": "Some of these results are doubtful; see the notes after them.", "values": {"sites": {"Hf": {"Vzz_1e21_V_per_m2": -7.06, "asymmetry": 0.0, "isotope": "177Hf", "quadrupole_coupling_size_MHz": 575, "highest_NQR_line_MHz": 123}, "Pd1": {"Vzz_1e21_V_per_m2": 9.6, "asymmetry": 0.29, "isotope": "105Pd", "quadrupole_coupling_size_MHz": 153, "highest_NQR_line_MHz": 45.2}, "Pd2": {"Vzz_1e21_V_per_m2": -6.94, "asymmetry": 0.2, "isotope": "105Pd", "quadrupole_coupling_size_MHz": 111, "highest_NQR_line_MHz": 33.0}, "Zn": {"Vzz_1e21_V_per_m2": 0.8, "asymmetry": 0.0, "Vzz_axis": "along c", "isotope": "67Zn", "quadrupole_coupling_size_MHz": 2.37, "highest_NQR_line_MHz": 0.711}}}, "structure": {"cell": {"a": 5.614, "c": 3.86}, "sites": [["Hf", "1a", 0, 0, 0], ["Pd", "2f", 0, 0.5, 0], ["Pd", "4k", 0.2528, 0.2528, 0.5], ["Zn", "1c", 0.5, 0.5, 0]], "relaxed_in": "r²SCAN", "starting_structure": "a calculated one from the Alexandria database"}, "ground_state": {"method": "r²SCAN", "program": "our DFT code", "energy_above_hull_meV_per_atom": 15, "magnetic_order": "none"}, "notes_on_the_results": {"notes": ["The gradient at Pd1 and Pd2 is what is left of large parts that cancel. In our repeats of gradients over 0.3 × 10²¹ V/m² that passed our other checks, our DFT code's and VASP's sizes differed by over a quarter at 3 of 36 sites of Pd and 12 of 55 of Pt.", "At Hf, Pd1 and Pd2, a coarser mesh of k-points may change the gradient by up to a quarter, or by 0.04 × 10²¹ V/m² where it is small."]}, "run_times": {"this_property": ["Our DFT code, r²SCAN single point with electric field gradients (8 atoms, 3,328 k-points): 22 s on 16 vCPUs (AMD EPYC).", "Our DFT code, r²SCAN single point with electric field gradients (8 atoms, 1,536 k-points): 37 s on 4 vCPUs (AMD EPYC).", "Together these used 8.3 vCPU-minutes."]}}